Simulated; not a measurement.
{"formula": "TiW2Ru5B2", "space_group": "P4/mbm", "property": "Bader charges", "method": {"name": "r²SCAN, with Bader's analysis of the density", "program": "our DFT code", "known_error": "In our tests on over 100 crystals, our DFT code's and VASP's mean charges of an element differed by 0.01 e in the median, and by about 0.3 e at most, in perchlorates, where our DFT code's match a calculation with all the electrons."}, "notes": ["Sites are numbered by element in the order of the structure's list, and are given only where an element's atoms differ by 0.05 e or more.", "A Bader charge is not an oxidation state: in a salt it's usually smaller, and in an alloy it also counts how the atoms share the space.", "Our own script averages the atoms' charges, and gives any maximum of the density on a bond between two like atoms of a non-metal or metalloid to those atoms.", "Electrons between the atoms, as in an electride, count as an atom's unless the density has a maximum there.", "The values leave out spin–orbit coupling."], "structure": {"cell": {"a": 9.294, "c": 2.91}, "sites": [["Ti", "2a", 0, 0, 0], ["W", "4g", 0.178, 0.678, 0], ["Ru", "2c", 0, 0.5, 0.5], ["Ru", "8j", 0.0699, 0.2158, 0.5], ["B", "4g", 0.3761, 0.8761, 0]], "relaxed_in": "r²SCAN", "starting_structure": "a calculated one from the Alexandria database"}, "values": {"mean_charges_e": {"Ti": 1.43, "W": 0.9, "Ru": -0.58, "B": -0.16}, "charges_of_unlike_sites_e": {"Ru1": -0.35, "Ru2": -0.64}, "mean_basin_volumes_Å3": {"Ti": 8.5, "W": 14.2, "Ru": 15.1, "B": 6.7}}, "ground_state": {"method": "r²SCAN", "program": "our DFT code", "energy_above_hull_meV_per_atom": 8, "magnetic_order": "none"}, "run_times": {"this_property": ["Our DFT code, r²SCAN single point with Bader charges (20 atoms, 352 k-points): 20 s on 16 vCPUs (AMD EPYC)."]}}